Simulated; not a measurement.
{"formula": "Y3NiSe2", "space_group": "Immm", "property": "magnetic ground state among collinear orders", "method": {"name": "r²SCAN", "program": "dft", "known_error": "On metals with no moment on V to Ni or in an f shell in our tests, it told rightly whether a magnet has a net moment or is an antiferromagnet in 4 of 7, gave moments to 7 of 18 that have no magnetic order, and made weak magnets' moments several times too large. Its competing phases and elements may have used any of our builds. Put on one zero, their energies agreed within 0.13 meV per atom in nine of ten, but about one magnetic run in fifty ended in another state."}, "notes": ["The moments are spins alone, and a site's is that within a sphere whose radius is about 0.4 of its atom's shortest bond.", "A label such as Y1 counts that element's sites, in the structure's order.", "Plain r²SCAN's moments in the antiferromagnetic metals that we tested were about right where the measured ones are large, but 1 to 2 μB too high where those are about 2 μB or less. Plain r²SCAN also gives moments, small or large, to many metals that have no magnetic order."], "caution": "Some of these results are doubtful; see the notes after them.", "values": {"magnetic_order": "antiferromagnetic", "kind_of_order_is_decided_in_this_method": true, "net_moment_μB_per_formula_unit": 0.0, "site_moments_μB": {"Y1": [0.17, -0.17], "Ni": [0.13, -0.13]}, "list_of_orders": [{"order": "the ground state's order (spins opposed in all of the Y1–Y1 pairs at 3.91 Å)", "energy_meV_per_magnetic_atom": -9.5}, {"order": "parallel spins (0.1 μB on Y)", "energy_meV_per_magnetic_atom": 0}, {"order": "no moments", "energy_meV_per_magnetic_atom": 13.7}]}, "structure": {"cell": {"a": 3.926, "b": 5.766, "c": 12.577}, "sites": [["Y", "2a", 0, 0, 0], ["Y", "4i", 0, 0, 0.3526], ["Ni", "2d", 0.5, 0, 0.5], ["Se", "4j", 0.5, 0, 0.1733]], "relaxed_in": "r²SCAN", "starting_structure": "a calculated one from the Alexandria database"}, "ground_state": {"method": "r²SCAN", "program": "dft", "energy_above_hull_meV_per_atom": 78}, "notes_on_the_results": {"notes": ["By their coarse meshes of k-points, the list's energies can be several meV off.", "Spins are opposed in all of the Ni–Y1 pairs at 2.88 Å and in all of the Ni–Ni pairs at 3.93 Å. Only some starts reach its moments, and DFT often gives such a metal moments that the real one lacks, so this one's may not be real.", "This is the lowest state found from ten collinear starts. The list's distances and energies, per magnetic atom, are from rougher runs with fewer k-points, on the structure relaxed from parallel spins. With the two compared states relaxed and with the full k-points, this state lies 9.4 meV per magnetic atom below parallel spins. The atoms that count as magnetic here are 1/3 of the Y and all of the Ni."]}}